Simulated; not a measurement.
{"formula": "Fe4O3F5", "space_group": "P-1", "property": "Bader charges", "method": {"name": "r²SCAN+U (U = 2.5 eV on Fe), with Bader's analysis of the density", "program": "our DFT code", "known_error": "In our tests on over 100 crystals, our DFT code's and VASP's mean charges of an element differed by 0.01 e in the median, and by about 0.3 e at most, in perchlorates, where our DFT code's match a calculation with all the electrons."}, "notes": ["Sites are numbered by element in the order of the structure's list, and are given only where an element's atoms differ by 0.05 e or more.", "A Bader charge is not an oxidation state: in a salt it's usually smaller, and in an alloy it also counts how the atoms share the space.", "Our own script averages the atoms' charges, and gives any maximum of the density on a bond between two like atoms of a non-metal or metalloid to those atoms.", "The remaining notes are on the crystal's structure and ground state.", "In our tests on five chlorides and bromides, the gap in r²SCAN with a U was up to 1.5 eV too narrow. We have tested no fluoride, whose gap may be several eV too narrow.", "r²SCAN+U can choose the wrong magnetic order, or give one to a crystal that really has none."], "values": {"mean_charges_e": {"Fe": 1.89, "O": -1.21, "F": -0.79}, "charges_of_unlike_sites_e": {"Fe1": 1.56, "Fe2": 1.57, "Fe3": 2.01, "Fe4": 1.99, "Fe5": 2.0}, "mean_basin_volumes_Å3": {"Fe": 8.2, "O": 13.5, "F": 12.4}}, "structure": {"cell": {"a": 4.663, "b": 7.683, "c": 7.839, "alpha": 105.33, "beta": 90.08, "gamma": 90.61}, "sites": [["Fe", "1a", 0, 0, 0], ["Fe", "1g", 0, 0.5, 0.5], ["Fe", "2i", 0.0471, 0.2611, 0.7398], ["Fe", "2i", 0.4415, 0.1334, 0.3604], ["Fe", "2i", 0.4811, 0.3663, 0.0997], ["O", "2i", 0.1956, 0.277, 0.5219], ["O", "2i", 0.2974, 0.4097, 0.8985], ["O", "2i", 0.2961, 0.154, 0.1411], ["F", "2i", 0.2028, 0.7723, 0.0524], ["F", "2i", 0.2128, 0.0269, 0.7541], ["F", "2i", 0.2155, 0.5343, 0.2722], ["F", "2i", 0.2991, 0.9001, 0.4011], ["F", "2i", 0.3051, 0.6628, 0.6714]], "relaxed_in": "r²SCAN+U (U = 2.5 eV on Fe)", "starting_structure": "a calculated one from the Materials Project"}, "ground_state": {"method": "r²SCAN+U", "program": "our DFT code", "energy_above_hull_meV_per_atom": 34, "magnetic_order": "ferrimagnetic"}, "run_times": {"this_property": ["Our DFT code, r²SCAN+U single point with Bader charges (24 atoms, 144 k-points, spin-polarised): 2.6 min on 16 vCPUs (Intel Xeon)."]}}